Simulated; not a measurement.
{"formula": "Ba2Ge", "space_group": "Pnma", "property": "point defect", "of": {"defect": "Ba vacancy", "site": ["Ba", "4c", 0.0173, 0.25, 0.1716]}, "method": {"name": "r²SCAN supercell at one k-point, searched from several starting structures in PBEsol, corrected for its size, and set against HSE06's band edges", "program": "VASP 6.6.1, with our DFT code for the band edges and the permittivity, and pydefect 0.10.1 for the correction", "known_error": "This sort of defect wasn't checked systematically, but donors' levels deeper than 0.1 eV were 0.4 eV from measured ones on average, and anion vacancies' 0.6 eV; formation energies were 0.5 eV off for Schottky and Frenkel pairs, nearly all in halides, and a like calculation of neutral oxygen vacancies was 0.8 eV off."}, "notes": ["Only the nearest neighbours are listed, so longer bonds may be left out."], "caution": "Some of these results are doubtful; see the notes after them.", "structure": {"cell": {"a": 8.485, "b": 5.443, "c": 10.143}, "sites": [["Ba", "4c", 0.0173, 0.25, 0.1716], ["Ba", "4c", 0.1466, 0.25, 0.5846], ["Ge", "4c", 0.2491, 0.25, 0.9017]], "relaxed_in": "r²SCAN", "starting_structure": "a measured one from the Crystallography Open Database"}, "values": {"host_band_gap_eV": 0.31, "stable_charges": [0, -1, -2], "transition_levels": [{"charges": "0/-1", "above_valence_band_eV": 0.01, "below_conduction_band_eV": 0.31, "kind": "shallow acceptor"}, {"charges": "-1/-2", "above_valence_band_eV": 0.02, "below_conduction_band_eV": 0.29, "kind": "shallow acceptor"}], "formation_energy_with_fermi_level_at_valence_band_top_eV": {"+2": 2.12, "0": 1.6, "-1": 1.61, "-2": 1.63}, "formation_energy_with_fermi_level_in_mid_gap_eV": 1.32, "growth_for_these_energies": {"favours_the_defect": "most", "chemical_potentials_from_elements_at_0_K_eV": {"Ba": -0.48}, "in_equilibrium_with": ["solid BaGe from the Materials Project"]}, "opposite_growth": {"chemical_potentials_from_elements_at_0_K_eV": {"Ba": 0.0}, "in_equilibrium_with": ["elemental Ba"], "adds_to_formation_energy_eV": 0.48}}, "ground_state": {"method": "r²SCAN", "program": "our DFT code", "energy_above_hull_meV_per_atom": 0, "magnetic_order": "none"}, "notes_on_the_results": {"notes": ["Charges from +2 to −2 were calculated, in a supercell of 48 atoms whose images lie 13.2 Å apart. There, at one mean-value k-point, away from Γ, VASP relaxed 16 defect structures with PBEsol, and then, with r²SCAN, the best at each charge that the defect held. A relaxation stops, often at its first step in the second functional, once it is predicted to gain under 4 meV more in the first or 8 meV in the second, and that gain is counted. One that runs out of steps may have up to 50 meV left. The size correction (after Kumagai and Oba) uses a static permittivity of 25 to 38 by axis, from our DFT code's perturbation theory with r²SCAN. That functional gives this crystal a direct gap of only 0.19 eV, so the permittivity is a rough one, from a coarse k-mesh that avoids the points of high symmetry. Of two sites it is on the one that is lowest at a charge of −2, by 0.07 eV in PBEsol. Its other charges were started only there, and on another site its levels may differ.", "Aligned by the mean electrostatic potential, HSE06's valence-band top lies 0.15 eV below r²SCAN's, and its conduction-band bottom 0.01 eV above r²SCAN's, whose gap is 0.15 eV with the supercell's settings. Unless it is said below, a deep level stays put while those edges move, so its depth changes by that edge's shift.", "The level (0/−1) is shallow: no deeper state of its hole was found by a search that began in PBEsol, and a hydrogen-like model with a calculated band mass of 0.43 free-electron masses binds it by under 0.01 eV. The level (−1/−2) is shallow: no deeper state of its hole was found by a search that began in PBEsol, and a hydrogen-like model with a calculated band mass of 0.43 free-electron masses binds it by roughly 0.023 eV. No positive state was found to be stable in the gap (though the crossing (+2/−2) lies only 0.12 eV inside the valence band).", "At a charge of −2, its 5 nearest Ge (at first 3.37 to 4.10 Å away) move about 0.25 Å outwards, and its 5 nearest Ba (at first 3.93 to 4.08 Å away) move about 0.3 Å inwards.", "At a charge of +2 it or the atoms near it can rearrange, but the best such structure that was found misses being stable by 0.52 eV where it comes nearest: one Ge atom nearby moves 4.1 Å, into the empty site, and then has 2 Ge at 2.61 Å.", "At a charge of +2 and +1 at least one starting structure didn't settle, or rearranged the whole cell, and is left out. At a charge of 0 or above, the vacancy's holes can bond the anions around it in many ways. So further starting structures brought those anions together, or moved one towards the empty site. The most promising new structures, if any, were also relaxed in r²SCAN, and count where it finds them clearly lower. A still lower one isn't ruled out.", "With the Fermi level at the valence-band top, the formation energy is 2.13 eV at a charge of +1. By these runs that charge is never stable, and in a larger cell the defect may not keep it.", "The remaining notes are on the crystal's structure and ground state.", "In r²SCAN, a gap as narrow as this crystal's is often half the real one, or less."]}, "run_times": {"this_property": ["Our DFT code, r²SCAN single point, 2 runs (12 atoms): 12 s (24 k-points) and 19 s (90 k-points) on 4 vCPUs (AMD EPYC).", "Our DFT code, HSE06 single point with band energies, 2 runs (12 atoms, 32 k-points): 1.9 min (bands at 2 k-points) and 2.0 min (bands at 4 k-points) on 32 vCPUs (AMD EPYC).", "Our DFT code, r²SCAN single point with band energies (12 atoms, 54 k-points, bands at 4 k-points): 17 s on 4 vCPUs (AMD EPYC).", "Our DFT code, r²SCAN DFPT permittivity and Born charges with their ground state (12 atoms, 24 k-points): 3.1 min on 16 vCPUs (AMD EPYC).", "Our DFT code, r²SCAN DFPT Γ-point phonons with their ground state (12 atoms, 24 k-points): 9.8 min on 16 vCPUs (AMD EPYC).", "pydefect, finite-size charge corrections, 13 runs: 2 to 3 s each on 4 vCPUs, summing to 31 s.", "Its runs, timed or not, include those on the perfect crystal, and any on an element, but not those behind its hull of competing phases."]}}